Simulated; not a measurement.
{"formula": "Ca11Fe2N10", "space_group": "Cm", "property": "magnetic ordering temperature, exchange couplings and magnons", "method": {"name": "r²SCAN fit to collinear orders' energies, with a classical Monte Carlo", "program": "The DFT code and UppASD 6.0.2", "known_error": "On insulators in our tests, it came within a quarter of the measured ordering temperature for 8 of 17, and was mostly too high."}, "notes": ["These values belong to the calculated collinear order, which may well not be the real one, and another order would have others.", "The couplings are from the energies of collinear orders, with the relaxed crystal held. 21 runs were made, in cells of up to 46 atoms. The k-meshes have 24 to 50 points.", "The Curie–Weiss temperature is much rougher than an ordering temperature, and can have the wrong sign where couplings compete.", "A coupling's neighbours are the number of such pairs that an atom of its first site has, on average.", "With the same couplings, quantum spins S would have mean-field and Curie–Weiss temperatures (S + 1)/S times as large as these classical ones.", "For Cr, Mn, Fe and Ni, r²SCAN's couplings are about 1.2 to 2.2 times too strong (judging by Alaei et al., arXiv:2504.15764). Classical spins order too low, which partly hides that in the temperature.", "An element's sites are numbered as they come in the structure.", "The remaining notes are on the crystal's structure and ground state.", "r²SCAN can choose the wrong magnetic order, or give one to a crystal that really has none."], "caution": "The crystal's structure or ground state is in some doubt; see the notes after the results.", "structure": {"cell": {"a": 6.299, "b": 10.379, "c": 12.312, "beta": 94.23}, "sites": [["Ca", "2a", 0, 0, 0], ["Ca", "2a", -0.201, 0, 0.6349], ["Ca", "2a", 0.2263, 0, 0.256], ["Ca", "4b", 0.2058, 0.2082, 0.5021], ["Ca", "4b", 0.3261, 0.3067, 0.2484], ["Ca", "4b", 0.4046, 0.1952, 1.0167], ["Ca", "4b", 0.2531, 0.1994, 0.7562], ["Fe", "2a", 0.6388, 0, 0.3856], ["Fe", "2a", 0.5814, 0, 0.8781], ["N", "2a", 0.3119, 0, 0.8886], ["N", "2a", 0.9039, 0, 0.3644], ["N", "4b", 0.1147, 0.1661, 0.1318], ["N", "4b", -0.0391, 0.1978, 0.6321], ["N", "4b", 0.2128, 0.3578, 0.9023], ["N", "4b", 0.5015, 0.1433, 0.3692]], "relaxed_in": "r²SCAN", "starting_structure": "a calculated one from the Materials Project"}, "values": {"curie_temperature_K": 9.3, "mean_field_temperature_K": 13, "curie_weiss_temperature_K": 6.0, "model_keeps_the_order": true, "magnon_bandwidth_meV": 5.0, "mean_spins_with_what_they_induce_μB": {"Fe1": 2.0, "Fe2": 2.0}, "chief_couplings": [{"pair": "Fe1–Fe1", "distance_Å": 6.07, "neighbours": 4, "spins": "parallel", "J_meV": 0.31}, {"pair": "Fe1–Fe1", "distance_Å": 6.3, "neighbours": 2, "spins": "parallel", "J_meV": 0.38}, {"pair": "Fe2–Fe2", "distance_Å": 6.07, "neighbours": 4, "spins": "parallel", "J_meV": 0.38}, {"pair": "Fe2–Fe2", "distance_Å": 6.3, "neighbours": 2, "spins": "parallel", "J_meV": 0.6}, {"pair": "Fe1–Fe2", "distance_Å": 6.1, "neighbours": 1, "spins": "opposed", "J_meV": -0.36}, {"pair": "Fe1–Fe2", "distance_Å": 6.23, "neighbours": 1, "spins": "opposed", "J_meV": -0.34}, {"pair": "Fe1–Fe2", "distance_Å": 8.17, "neighbours": 1, "spins": "opposed", "J_meV": -0.04}, {"pair": "Fe1–Fe2", "distance_Å": 8.31, "neighbours": 2, "spins": "opposed", "J_meV": -0.06}, {"pair": "Fe1–Fe2", "distance_Å": 8.66, "neighbours": 2, "spins": "opposed", "J_meV": 0.03}, {"pair": "Fe1–Fe2", "distance_Å": 8.79, "neighbours": 1, "spins": "opposed", "J_meV": -0.02}]}, "ground_state": {"method": "r²SCAN", "program": "dft", "energy_above_hull_meV_per_atom": 38, "magnetic_order": "ferrimagnetic", "kind_of_order_is_decided_in_this_method": false}, "notes_on_the_results": {"notes": ["They are fitted to E = −Σ J e·e over pairs of unit vectors, so a positive J favours parallel spins. There are 10 couplings, out to 8.8 Å, which take in those of longer bonds. The fit has no separate term for one bond within that reach, at 8.74 Å, so its coupling is either missing or taken in by others. The fit misses the energies by 0.00 meV per spin, where those energies span 2.4 meV per spin.", "All of one atom's couplings add up to: Fe1 +2.82, Fe2 +3.55 meV. In such a sum each counts as positive where it favours this order. In the model, parallel spins lie 0.81 meV per spin above this order, with the structure held.", "In the model this order is stable against every small turn, so no spiral, canting or other order lies lower.", "The magnons are from linear spin-wave theory without anisotropy, and long waves travel at 1.0 km/s in the fastest direction and 0.73 in the slowest.", "The remaining notes are on the crystal's structure and ground state.", "The crystal's relaxation moved far from the starting structure.", "The magnetic order is undecided, since the lowest states are too close to rank with confidence. Its opposed Fe moments are equal, as in an antiferromagnet, and it counts as ferrimagnetic only because no symmetry relates their sites.", "The gap depends on the order: in r²SCAN and on the same k-points, another state, with a net moment of 4.0 μB per formula unit, has a gap that is 0.06 eV narrower.", "Without a U, the gap in r²SCAN of a compound with moments on an open d shell can be several times too narrow."]}, "run_times": {"this_property": ["r²SCAN single point, 21 runs (spin-polarised): from 22 s (23 atoms, 50 k-points) to 76 s (46 atoms, 36 k-points) on 16 vCPUs (AMD EPYC), summing to 14 min.", "UppASD, classical Heisenberg Monte Carlo temperature scan with the model's ground state and spin waves (2 spins and 14 couplings per cell, supercells of some thousands of spins): 24 s on 16 vCPUs (AMD EPYC).", "Together these used 3.8 vCPU-hours."]}}